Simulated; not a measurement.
{"formula": "LaYPd4Ga2", "space_group": "P-6m2", "property": "relaxed structure and formation energy", "method": {"name": "r²SCAN", "program": "dft", "known_error": "On alloys and other crystals with few anions or none in our tests, it missed measured formation enthalpies by 0.05 eV per atom and volumes by 1.5% on average. Its competing phases and elements may have used any of our builds. Put on one zero, their energies agreed within 0.13 meV per atom in nine of ten, but about one magnetic run in fifty ended in another state."}, "notes": ["A learned potential took the relaxation's first steps, and DFT finished it. No distortion of lower symmetry was looked for, except any that an order of spins or orbitals brings, so the crystal may be unstable against one.", "The hull is built from a list of measured and predicted phases of these elements, in the same method. Most of those were relaxed by a learned potential and then loosely by DFT, which in a few left the potential's cell as it was.", "In our tests the cohesive energies of 22 transition metals missed by 0.4 eV per atom on average, and a compound carries its elements' errors in proportion.", "The states at the Fermi level are averaged over about 0.1 eV.", "A label such as Pd1 counts that element's sites, in the structure's order."], "structure": {"cell": {"a": 4.404, "c": 9.322}, "sites": [["La", "1a", 0, 0, 0], ["Y", "1d", "1/3", "2/3", 0.5], ["Pd", "2g", 0, 0, 0.3342], ["Pd", "2h", "1/3", "2/3", 0.1873], ["Ga", "2i", "2/3", "1/3", 0.2634]], "relaxed_in": "r²SCAN", "before_relaxation": {"source": "a calculated one from the Open Quantum Materials Database", "space_group": "P-6m2", "cell": {"a": 4.448, "c": 9.29}, "sites": [["La", "1a", 0, 0, 0], ["Y", "1d", "1/3", "2/3", 0.5], ["Pd", "2g", 0, 0, 0.334], ["Pd", "2h", "1/3", "2/3", 0.1811], ["Ga", "2i", "2/3", "1/3", 0.262]]}}, "values": {"formation_energy_eV_per_atom": -0.888, "energy_above_hull_meV_per_atom": 22, "cohesive_energy_eV_per_atom": 4.65, "band_gap_eV": 0.0, "states_at_fermi_level_per_eV_per_atom": 0.48, "unenhanced_sommerfeld_coefficient_mJ_per_K2_per_mol_of_atoms": 1.14, "density_g_per_cm3": 8.41, "volume_Å3_per_atom": 19.57, "magnetic_order": "none", "dimensions_of_bonding": 3, "is_polar": false, "nearest_neighbours_Å": {"Pd–Ga": 2.63, "Y–Pd": 2.91, "La–Pd": 3.08}, "neighbours": {"La": "8 Pd (6 at 3.08 and 2 at 3.12 Å) and 6 Ga at 3.53 Å", "Y": "8 Pd (2 at 2.91 and 6 at 2.98 Å) and 6 Ga at 3.37 Å", "Pd1": "3 Ga at 2.63 Å, 4 Pd (3 at 2.89 and 1 at 3.09 Å), 3 Y at 2.98 Å and 1 La at 3.12 Å", "Pd2": "3 Ga at 2.64 Å, 3 Pd at 2.89 Å, 1 Y at 2.91 Å and 3 La at 3.08 Å", "Ga": "6 Pd (3 at 2.63 and 3 at 2.64 Å), 3 Y at 3.37 Å and 3 La at 3.53 Å [distorted icosahedron]"}, "lowest_mixture_of_other_formulas": [{"formula": "LaPd2Ga", "space_group": "Pnma", "share_of_atoms": 0.5, "formation_energy_eV_per_atom": -0.898, "structure_is_from": "the Materials Project"}, {"formula": "YPd2Ga", "space_group": "Pnma", "share_of_atoms": 0.5, "formation_energy_eV_per_atom": -0.921, "structure_is_from": "the Materials Project"}], "energy_above_that_mixture_meV_per_atom": 22}, "notes_on_the_results": {"notes": ["The formation energy is relative to double hcp La, hcp Y (ferromagnetic in r²SCAN, unlike the real metal; the moments lower that metal by about 40 meV per Y atom), fcc Pd (ferromagnetic in r²SCAN, unlike the real metal; the moments lower that metal by about 10 meV per Pd atom) and α-Ga.", "Another structure of this formula, one built by analogy with a form of CeYPd₄Ga₂, in space group Pmc2_1, lies 16 meV per atom below the crystal. That structure has a formation energy of −0.904 eV per atom and 19.0 Å³ per atom, and is listed with 16 atoms in its primitive cell. On its own mesh of k-points, that structure's gap is zero in r²SCAN.", "No lower state came from starting with parallel spins."]}, "run_times": {"relaxation_and_ground_state": ["The learned potential PET-MAD, first guess at the structure, which DFT may not use (8 atoms): 13 s on 4 vCPUs (AMD EPYC).", "r²SCAN single point, 5 runs (8 atoms): from 7 s (256 k-points, light settings) to 15 s (256 k-points, spin-polarised, light settings) on 4 vCPUs (AMD EPYC), summing to 57 s.", "r²SCAN relaxation (8 atoms, 324 k-points, 5 steps): 16 s on 4 vCPUs (AMD EPYC).", "r²SCAN single point with band energies (8 atoms, 405 k-points, bands at 128 k-points): 24 s on 4 vCPUs (AMD EPYC).", "Together these used 7.3 vCPU-minutes."]}}